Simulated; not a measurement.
{"formula": "Hf2RuIn", "space_group": "P4/mmm", "property": "electric field gradients and quadrupole couplings", "method": {"name": "r²SCAN", "program": "dft", "known_error": "In our tests on 74 crystals, 83 quadrupole couplings of various elements lay typically 10% from the measured ones, and within 25% four times in five, though small ones can be far off."}, "notes": ["The gradients are for atoms at rest. Vzz is the tensor's principal value of largest size. A coupling is the size of eQVzz/h, for the isotope's tabulated quadrupole moment Q (Stone, IAEA, INDC(NDS)-0833, 2021).", "Spin–orbit coupling is left out, which can move the gradients at and beside Hf and In. In our tests it moved some heavy elements' by next to nothing, and Bi's in Bi₂Se₃ by over half."], "caution": "Some of these results are doubtful; see the notes after them.", "structure": {"cell": {"a": 3.136, "c": 7.912}, "sites": [["Hf", "2g", 0, 0, 0.2103], ["Ru", "1c", 0.5, 0.5, 0], ["In", "1d", 0.5, 0.5, 0.5]], "relaxed_in": "r²SCAN", "starting_structure": "a calculated one from the Alexandria database"}, "values": {"sites": {"Hf": {"Vzz_1e21_V_per_m2": 4.27, "asymmetry": 0.0, "isotope": "177Hf", "quadrupole_coupling_size_MHz": 348, "highest_NQR_line_MHz": 74.5}, "Ru": {"Vzz_1e21_V_per_m2": 3.23, "asymmetry": 0.0, "isotope": "101Ru", "quadrupole_coupling_size_MHz": 35.9, "highest_NQR_line_MHz": 10.8}, "In": {"Vzz_1e21_V_per_m2": -7.82, "asymmetry": 0.0, "Vzz_axis": "along c", "isotope": "115In", "quadrupole_coupling_size_MHz": 146, "highest_NQR_line_MHz": 24.3}}}, "ground_state": {"method": "r²SCAN", "program": "dft", "energy_above_hull_meV_per_atom": 101, "magnetic_order": "none"}, "notes_on_the_results": {"notes": ["By Löwdin's projections, In's p orbital along the axis of Vzz holds 0.96 electrons, and the two across it 0.77 each on average. These counts move charge from anions to cations, so they compare only between sites with like neighbours, and to about 0.03 electron. In our tests an imbalance of under 0.2 electron followed the gradient poorly.", "At Hf and Ru, a coarser mesh of k-points may change the gradient by up to a quarter, or by 0.04 × 10²¹ V/m² where it is small."]}, "run_times": {"this_property": ["r²SCAN single point with electric field gradients (4 atoms, 12,500 k-points): 24 s on 16 vCPUs (Intel Xeon).", "r²SCAN single point with electric field gradients (4 atoms, 5,054 k-points): 44 s on 4 vCPUs (Intel Xeon).", "r²SCAN single point (4 atoms, 2,700 k-points): 44 s on 4 vCPUs (Intel Xeon).", "Together these used 12 vCPU-minutes."]}}